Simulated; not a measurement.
{"case": "Pt in place of Ti at the interface of Ti₃SiC₂(0001) on 4H-SiC(0001)", "method": "The results below are calculated by density functional theory, and not measured. Each follows the name of its functional. The learned potential PET-MAD relaxed 27 starting structures. From its lowest and displacements of the best, r²SCAN in our DFT code (PAW, 500 eV, Gaussian smearing of 0.1 eV) relaxed 6 to 0.02 eV/Å on a shifted 4×4 k-mesh, and gave the listed sites' values on 8×8. The slab has a dipole correction. Its two ends are held, at the distance that PET-MAD's relaxation or else the clean cell gave, unless r²SCAN's stress across it was over 0.3 GPa and so reset that. HSE06, also in our DFT code, ran on the whole cell at r²SCAN's structures. Its value is its difference from r²SCAN on 5×5, added to r²SCAN's. Taking that on 4×4 instead moves the energies and shifts that are given by up to 0.03 eV. For 2 of HSE06's sites our DFT code warned that a state with a gap or unpaired electrons might lie lower, which wasn't pursued. Band edges are the bulk crystal's in the same functional, placed in the cell by the potential at its atoms. For the lower density, only each region's lowest site, and any undistorted rival of a distorted one, were relaxed again by r²SCAN in a wider cell, with spin where they had it and values on 3×3. The meshes leave a change of under about 0.03 eV between the densities unresolved. A site has spin only where a moment is given. Nothing has spin–orbit coupling.", "check_against_measurements": "Too few measurements were found to check this method on compounds: r²SCAN missed 5 measured shifts of the barrier, all but one by hydrogen at an unknown density, by 0.06 eV (root mean square), against 0.14 eV for guessing no change. At contacts on Si and Ge the same method failed its checks of both segregation energies and shifts. No measurement tested a segregation or partition energy at a contact on a compound, which site is lowest, the barriers themselves, or any value in HSE06 or at the lower density.", "numerical_checks": "In 24 cases at contacts, r²SCAN single points in VASP came within 0.08 eV of our DFT code's for one segregation energy each and any shift, and a finer k-mesh moved those by up to 0.04 eV. A longer search found no lower site for that energy but for a form of Se in Si that only a dense sheet can take. A slab thinner by a fifth moved four dopants' energies at one contact by up to 0.07 eV from the semiconductor's interior and 0.13 eV from the metal's.", "limits": "This is one ordered interface at 0 K, with one dopant atom in each cell. It has no steps, dislocations, vacancies, clusters or second phases, which can dominate a real sample, and nothing tests whether so much of the dopant would dissolve.", "interface": "Calculated figures here are r²SCAN's, unless another method is named. Ti₃SiC₂ (MAX phase, space group P6_3/mmc, with a = 3.07 and c = 17.68 Å before straining) is laid with its (0001) face on 4H-SiC(0001), and its [1 0 −1 0] direction along the semiconductor's [1 0 −1 0]. The semiconductor has r²SCAN's own lattice, and the contact is strained to fit it, by +0.3% both along that direction and across it. This orientation was picked because it fits a small cell, and needn't be the one in which a real film grows. The 4H-SiC ends in a plane of 4 Si. The next plane has 4 Ti, and the one over it 4 C. The bonds from the semiconductor to the contact, up to 1.2 times the sum of the covalent radii, are 12 Si–Ti of 2.72 Å and 4 C–Ti of 2.70 Å. The contact's interior is taken around its first Si plane, and so has only the Ti sites next to Si. The slab has 23 Å of the semiconductor under 16 Å of the contact. The contact's far face is held on the strained crystal's sites, and is covered by 4 hydrogen atoms, since it turned magnetic when bare. Hydrogen closes every bond of the semiconductor's far face. A thick or doped crystal would screen the semiconductor's polarisation, but this slab doesn't, so an electron's energy falls by 0.024 eV for each Å of depth. The learned potential PET-MAD searched over where the contact begins and how the two lie, and r²SCAN relaxed 3 of its lowest structures. The lowest of those was taken, with chemical potentials in the middle of their range. Short anneals with that potential then found no lower arrangement of the same atoms. The search may have missed a lower structure, and kept only abrupt ones, so any mixing or further reaction of the two crystals is left out. The structure wasn't compared with a measured one.", "definitions": "The segregation energy is that of the cell with Pt on the lowest site found at the interface, less that with it on the lowest found in one side's interior, both in place of Ti. It is negative where the dopant prefers the interface, which reaches from about 2.6 Å under the boundary to 4.1 Å over it. The boundary is the height at which 4H-SiC, below, meets Ti₃SiC₂. The energies in sites count from that lowest site at the interface. Every cell is neutral and has one dopant, so in an interior too the dopants form a sheet. Its carriers can pass to the other side, 1 to 2 nm away, so that reference isn't a bulk crystal's at a set Fermi level. The shift is the doped cell's barrier for electrons less the clean cell's, from the electrostatic potential at the deep atoms of each side, so that it includes any band bending in the first 1 to 2 nm. The barrier for holes changes by as much the other way. A barrier lies between the Fermi level and a band edge of bulk 4H-SiC, and is negative where the Fermi level is in that band. It wasn't tried in place of C or Si or as an interstitial, where it may lie lower.", "warnings": ["Some of these results are doubtful; see the notes after them."], "dopant_density_in_1e14_per_cm2": 3.05, "segregation_energy_eV": {"from the interior of Ti₃SiC₂": {"r2SCAN": 0.29, "HSE06": 0.29}}, "electron_barrier_shift_eV": {"r2SCAN": -0.44, "HSE06": -0.49}, "lowest_site_at_the_interface": {"relaxed_in": "r2SCAN", "place": "the first atomic layer of Ti₃SiC₂", "sort": "in place of Ti", "height_over_the_boundary_A": 1.0, "neighbours": "3 C at 2.16 Å, 3 Si at 2.69 Å and 9 Ti at 3.01 to 3.08 Å", "replaces_atom": 87}, "barriers_eV": {"r2SCAN": {"clean": {"for electrons": 1.03, "for holes": 1.57}, "doped": {"for electrons": 0.59, "for holes": 2.01}}, "HSE06": {"clean": {"for electrons": 1.17, "for holes": 1.96}, "doped": {"for electrons": 0.68, "for holes": 2.45}}}, "at_a_lower_density_in_r2SCAN": {"dopant_density_in_1e14_per_cm2": 0.76, "segregation_energy_eV": {"from the interior of Ti₃SiC₂": 0.24}, "electron_barrier_shift_eV": -0.11, "neighbours_at_the_interface": "3 C at 2.16 Å, 3 Si at 2.68 Å and 9 Ti at 3.00 to 3.07 Å"}, "sites": [{"relaxed_in": "r2SCAN", "place": "the first atomic layer of Ti₃SiC₂", "sort": "in place of Ti", "height_over_the_boundary_A": 1.0, "neighbours": "3 C at 2.16 Å, 3 Si at 2.69 Å and 9 Ti at 3.01 to 3.08 Å", "replaces_atom": 87, "counts_as_the_interface": true, "energy_eV": {"r2SCAN": 0.0, "HSE06": 0.0}, "electron_barrier_shift_eV": {"r2SCAN": -0.44, "HSE06": -0.49}}, {"relaxed_in": "r2SCAN", "place": "the interior of Ti₃SiC₂", "sort": "in place of Ti", "height_over_the_boundary_A": 9.7, "neighbours": "3 C at 2.21 to 2.23 Å, 3 Si at 2.50 to 2.52 Å and 9 Ti at 3.06 to 3.08 Å", "replaces_atom": 105, "counts_as_the_interface": false, "energy_eV": {"r2SCAN": -0.29, "HSE06": -0.29}}], "change_in_an_electrons_potential_energy": {"about": "In r²SCAN, with the dopant on that lowest site: the median over the other atoms in slices of 4 Å, against the deep atoms of 4H-SiC.", "height_over_the_boundary_A": [-24, -22, -18, -14, -10, -6, -2, 2, 6, 10, 13, 17], "eV": [0.0, -0.01, 0.0, 0.01, 0.01, 0.03, -0.11, 0.14, 0.41, 0.46, 0.43, 0.42]}, "structures": {"about": "Cartesian positions in Å, both relaxed in r²SCAN. The doped one has the lowest site at the interface, and began from PET-MAD's relaxed structure. Atoms count from 1.", "cell": [[6.1552, 0.0, 0.0], [-3.0776, 5.3306, 0.0], [0.0, 0.0, 56.535]], "boundary_z": 31.9, "held_atoms": [1, 2, 9, 10, 17, 18, 25, 26, 33, 34, 35, 36, 109, 110, 116, 117, 123, 124, 130, 131, 133, 134, 135, 136], "clean": ["C -0.002 3.566 7.616", "Si 1.537 4.454 8.207", "C 1.536 4.454 10.091", "Si -0.002 0.012 10.726", "C -0.003 0.012 12.617", "Si 1.536 4.454 13.245", "C 1.536 4.454 15.129", "Si -0.003 3.566 15.763", "C 1.537 0.900 7.616", "Si 3.075 1.789 8.207", "C 3.075 1.789 10.091", "Si -1.541 2.677 10.726", "C -1.541 2.677 12.617", "Si 3.075 1.789 13.245", "C 3.075 1.789 15.129", "Si 1.536 0.900 15.763", "C 3.075 3.566 7.616", "Si -1.541 4.454 8.207", "C -1.541 4.454 10.091", "Si 3.075 0.012 10.726", "C 3.075 0.012 12.617", "Si -1.541 4.454 13.245", "C -1.541 4.454 15.129", "Si 3.075 3.565 15.763", "C 4.614 0.900 7.616", "Si -0.002 1.789 8.207", "C -0.002 1.789 10.091", "Si 1.536 2.677 10.726", "C 1.536 2.677 12.617", "Si -0.003 1.789 13.245", "C -0.003 1.789 15.129", "Si 4.614 0.900 15.763", "H -0.002 3.566 6.517", "H 1.537 0.900 6.517", "H 3.075 3.566 6.517", "H 4.614 0.900 6.517", "C -0.003 3.565 17.654", "Si 1.536 4.454 18.282", "C 1.536 4.454 20.166", "Si -0.003 0.011 20.800", "C -0.002 0.011 22.691", "Si 1.537 4.453 23.319", "C 1.537 4.453 25.203", "Si -0.002 3.565 25.838", "C -0.001 3.564 27.730", "Si 1.538 4.453 28.356", "C 1.538 4.452 30.233", "Si 0.000 0.010 30.877", "C 1.536 0.900 17.654", "Si 3.075 1.788 18.282", "C 3.075 1.788 20.166", "Si -1.541 2.677 20.800", "C -1.541 2.676 22.691", "Si 3.075 1.788 23.319", "C 3.076 1.788 25.203", "Si 1.537 0.899 25.838", "C 1.538 0.899 27.730", "Si 3.077 1.787 28.355", "C 3.077 1.787 30.232", "Si -1.539 2.675 30.877", "C 3.075 3.565 17.654", "Si -1.542 4.454 18.281", "C -1.541 4.454 20.166", "Si 3.075 0.011 20.800", "C 3.075 0.011 22.691", "Si -1.541 4.453 23.319", "C -1.541 4.453 25.203", "Si 3.076 3.565 25.838", "C 3.076 3.564 27.730", "Si -1.540 4.453 28.356", "C -1.539 4.452 30.233", "Si 3.077 0.010 30.877", "C 4.614 0.900 17.654", "Si -0.003 1.788 18.282", "C -0.003 1.788 20.166", "Si 1.536 2.677 20.801", "C 1.536 2.676 22.691", "Si -0.002 1.788 23.319", "C -0.002 1.788 25.203", "Si 4.615 0.899 25.838", "C 4.615 0.899 27.730", "Si -0.001 1.787 28.355", "C 0.000 1.787 30.232", "Si 1.538 2.675 30.877", "Ti 0.002 0.009 35.308", "Ti 3.081 3.563 37.697", "Ti -1.539 4.452 32.931", "C -1.536 4.451 36.610", "C 3.080 3.563 34.055", "Ti -1.537 2.675 35.308", "Ti 4.619 0.898 37.697", "Ti 0.000 1.787 32.931", "C 0.003 1.786 36.610", "C 4.619 0.898 34.055", "Ti 3.080 0.009 35.308", "Ti 0.003 3.563 37.697", "Ti 1.539 4.452 32.931", "C 1.542 4.451 36.610", "C 0.002 3.563 34.055", "Ti 1.541 2.675 35.308", "Ti 1.542 0.898 37.697", "Ti 3.078 1.787 32.931", "C 3.080 1.786 36.610", "C 1.541 0.898 34.055", "Ti 3.086 3.561 41.746", "Si 0.005 0.009 39.733", "C -1.529 4.449 42.856", "Ti 0.011 0.006 44.130", "Ti -1.525 4.447 46.520", "Si 0.014 0.005 48.549", "C 3.089 3.560 45.419", "Ti 4.625 0.896 41.746", "Si -1.534 2.674 39.733", "C 0.010 1.784 42.856", "Ti -1.528 2.672 44.130", "Ti 0.014 1.782 46.520", "Si -1.525 2.670 48.549", "C 4.628 0.894 45.419", "Ti 0.008 3.561 41.746", "Si 3.082 0.009 39.733", "C 1.548 4.449 42.856", "Ti 3.088 0.006 44.130", "Ti 1.553 4.447 46.520", "Si 3.092 0.005 48.549", "C 0.011 3.560 45.419", "Ti 1.547 0.896 41.746", "Si 1.544 2.674 39.733", "C 3.087 1.784 42.856", "Ti 1.550 2.672 44.130", "Ti 3.092 1.782 46.520", "Si 1.553 2.670 48.549", "C 1.550 0.894 45.419", "H 0.014 0.005 50.035", "H -1.525 2.670 50.035", "H 3.092 0.005 50.035", "H 1.552 2.670 50.035"], "doped": ["C -0.002 3.566 7.532", "Si 1.537 4.454 8.123", "C 1.538 4.455 10.008", "Si -0.001 0.012 10.643", "C 0.001 0.013 12.534", "Si 1.540 4.455 13.161", "C 1.541 4.456 15.046", "Si 0.002 3.567 15.681", "C 1.537 0.900 7.532", "Si 3.075 1.789 8.123", "C 3.077 1.789 10.008", "Si -1.540 2.678 10.643", "C -1.538 2.678 12.534", "Si 3.078 1.790 13.161", "C 3.080 1.790 15.046", "Si 1.541 0.902 15.681", "C 3.075 3.566 7.532", "Si -1.541 4.454 8.123", "C -1.540 4.454 10.008", "Si 3.077 0.012 10.642", "C 3.078 0.013 12.534", "Si -1.538 4.455 13.161", "C -1.537 4.456 15.046", "Si 3.080 3.567 15.681", "C 4.614 0.900 7.532", "Si -0.002 1.789 8.123", "C -0.001 1.789 10.008", "Si 1.538 2.678 10.643", "C 1.539 2.678 12.534", "Si 0.001 1.790 13.161", "C 0.002 1.790 15.046", "Si 4.619 0.902 15.681", "H -0.002 3.566 6.433", "H 1.537 0.900 6.433", "H 3.075 3.566 6.433", "H 4.614 0.900 6.433", "C 0.004 3.567 17.572", "Si 1.543 4.456 18.200", "C 1.544 4.456 20.085", "Si 0.005 0.014 20.718", "C 0.007 0.014 22.610", "Si 1.545 4.459 23.236", "C 1.546 4.460 25.120", "Si 0.016 3.563 25.753", "C 0.022 3.560 27.641", "Si 1.548 4.452 28.301", "C 1.548 4.455 30.211", "Si 0.067 -0.019 30.809", "C 1.542 0.902 17.572", "Si 3.081 1.791 18.200", "C 3.082 1.791 20.085", "Si -1.534 2.680 20.718", "C -1.533 2.680 22.610", "Si 3.086 1.790 23.236", "C 3.088 1.789 25.120", "Si 1.546 0.912 25.753", "C 1.547 0.917 27.641", "Si 3.083 1.793 28.301", "C 3.087 1.791 30.210", "Si -1.529 2.745 30.809", "C 3.081 3.567 17.572", "Si -1.535 4.456 18.199", "C -1.534 4.456 20.084", "Si 3.082 0.014 20.718", "C 3.083 0.014 22.610", "Si -1.532 4.456 23.240", "C -1.531 4.456 25.130", "Si 3.077 3.563 25.753", "C 3.074 3.560 27.641", "Si -1.530 4.456 28.196", "C -1.529 4.456 30.009", "Si 3.030 -0.019 30.809", "C 4.620 0.902 17.573", "Si 0.004 1.791 18.200", "C 0.005 1.791 20.085", "Si 1.544 2.679 20.720", "C 1.545 2.680 22.613", "Si 0.004 1.790 23.236", "C 0.004 1.789 25.120", "Si 4.624 0.903 25.769", "C 4.625 0.902 27.676", "Si 0.012 1.793 28.301", "C 0.010 1.791 30.211", "Si 1.549 2.679 30.839", "Ti 0.015 0.011 35.309", "Ti 3.100 3.569 37.710", "Pt -1.527 4.456 32.880", "C -1.524 4.453 36.578", "C 3.051 3.541 34.038", "Ti -1.521 2.676 35.308", "Ti 4.632 0.899 37.704", "Ti 0.007 1.782 32.909", "C 0.017 1.785 36.590", "C 4.630 0.901 34.047", "Ti 3.094 0.010 35.308", "Ti 0.011 3.567 37.706", "Ti 1.555 4.464 32.909", "C 1.557 4.453 36.590", "C 0.054 3.543 34.038", "Ti 1.557 2.675 35.307", "Ti 1.554 0.891 37.710", "Ti 3.101 1.784 32.912", "C 3.092 1.788 36.598", "C 1.554 0.949 34.038", "Ti 3.092 3.560 41.746", "Si -0.014 0.025 39.730", "C -1.524 4.449 42.854", "Ti 0.015 0.006 44.130", "Ti -1.525 4.447 46.520", "Si 0.014 0.005 48.549", "C 3.092 3.559 45.422", "Ti 4.633 0.894 41.755", "Si -1.504 2.659 39.726", "C 0.016 1.783 42.863", "Ti -1.524 2.671 44.130", "Ti 0.014 1.782 46.520", "Si -1.525 2.670 48.549", "C 4.631 0.894 45.423", "Ti 0.016 3.560 41.751", "Si 3.116 -0.001 39.726", "C 1.554 4.447 42.863", "Ti 3.092 0.005 44.130", "Ti 1.553 4.447 46.520", "Si 3.092 0.005 48.549", "C 0.014 3.559 45.422", "Ti 1.554 0.896 41.746", "Si 1.538 2.683 39.725", "C 3.091 1.784 42.857", "Ti 1.554 2.671 44.131", "Ti 3.092 1.782 46.520", "Si 1.553 2.670 48.549", "C 1.553 0.894 45.423", "H 0.014 0.005 50.035", "H -1.525 2.670 50.035", "H 3.092 0.005 50.035", "H 1.552 2.670 50.035"]}, "notes_on_the_results": {"warnings": ["The clean cell has a built-in field, so its band edges are followed to the boundary, and in r²SCAN its barriers change by 0.02 eV for each Å by which that is placed differently.", "In r²SCAN Pt lies lower inside Ti₃SiC₂ than on any site that was found at the interface."]}, "run_times": ["r²SCAN relaxation in our DFT code, 10 runs (136 atoms): 79 to 298 s each on 16 vCPUs (AMD EPYC).", "search of the dopant's sites with the learned potential PET-MAD (136 atoms): 116 s on 16 vCPUs (AMD EPYC).", "r²SCAN single point in our DFT code, 9 runs (136 atoms): 86 to 351 s each on 16 vCPUs (AMD EPYC).", "HSE06 single point in our DFT code, 6 runs (136 atoms): 195 to 364 s each on 32 vCPUs (AMD EPYC).", "r²SCAN relaxation in our DFT code, 3 runs (544 atoms): 137 to 729 s each on 32 vCPUs (AMD EPYC).", "r²SCAN single point in our DFT code, 3 runs (544 atoms): 354 to 665 s each on 32 vCPUs (AMD EPYC).", "r²SCAN band edges of a bulk crystal in our DFT code, 2 runs (8 atoms): 7 s each on 16 vCPUs (AMD EPYC).", "HSE06 band edges of a bulk crystal in our DFT code (8 atoms): 13 s on 16 vCPUs (AMD EPYC)."]}